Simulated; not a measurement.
{"fragment": "P2", "formula": "P2", "face": "Ru(0001)", "about": "Part of a survey of atoms and small clusters of C, B, Si and P, some with N or O, which a precursor or co-reactant might leave in the thermal atomic layer deposition of Ru on itself. The slab was cut from the crystal at rev-vdW-DF2's lattice (a = 2.711, c = 4.276 Å), and is 6.4 Å thick, with its lowest 50% of atoms held. In rev-vdW-DF2's tests of this slab with Cl, CO and an adatom, a finer k-mesh than the energies' moved an energy of adsorption by up to 0.01 eV (0.5%), a wider cell (where the site was the same) by 0.01 eV (0.6%), and more held layers by 0.07 eV (3.3%), where the percentages are of those energies' mean size.", "method": "Plane-wave PAW DFT. rev-vdW-DF2 made the structures and vibrations, from starts that learned potentials proposed, and r²SCAN+rVV10, optB88-vdW and RPBE are single points on those structures. optB88-vdW is close kin to rev-vdW-DF2, so their agreement shows little, and RPBE has no dispersion, so it binds large fragments too weakly. A star marks what is adsorbed. Each fragment is alone in its cell on a clean face, where a film that grows is crowded and rough. Energies are electronic, with no zero-point energy unless they say so. The slab is Ru64, with its lowest 32 atoms held, in a cell of 1.02 nm² by 22.5 Å, with a dipole correction. Its k-mesh is 2×2 shifted for structures and 3×3 shifted for energies, which are extrapolated from a Gaussian smearing of 0.2 eV. Each energy had a search for lower electronic states. rev-vdW-DF2's also tested for a magnet, and the other methods have spin only where it found one. Free molecules and solids were relaxed in rev-vdW-DF2 too, in cells and meshes of their own, and each method has one cutoff for them and the slab. Atoms count as bonded within 1.22 times the sum of their covalent radii plus 0.1 Å, and hollows of different stacking aren't told apart. Wavenumbers are with the slab held still, so by the reduced mass the stretch of a bond to one of its atoms is too low, by up to about half where that atom is much the lighter.", "search": "The learned potential PET-MAD relaxed 40 starts, which were made by docking it at random sites. Another learned potential relaxed 48 more starts. DFT relaxed 3 of the proposed structures.", "known_errors": ["Against 9 binding energies of H, O and small molecules on Ru, Rh and Ir, derived from measurements, the mean absolute error was 0.33 eV (29% of the mean size) in rev-vdW-DF2, 0.49 (43%) in r²SCAN+rVV10, 0.33 (29%) in optB88-vdW and 0.29 (25%) in RPBE. In rev-vdW-DF2, all of them were too strong. RPBE's error is mostly that of NH₃ and two alkanes, which it binds too weakly or not at all. In rev-vdW-DF2, 7 differences between them of over 0.2 eV (0.61 on average) were 25% off, and 100% had the right sign. So rev-vdW-DF2 missed our pass mark (0.2 eV and 25%, with differences under 50% off and 85% right in sign). Trends between faces are barely tested. No measured case had a halogen, a precursor or a large ligand, or was on Mo or a compound.", "No measured case had B, Si, P, a bare cluster or a C–C scission, and the error in an energy of formation grows with each atom.", "A random 75 early fragments were searched again, about three times as hard and from another seed. In rev-vdW-DF2 that found a state over 0.1 eV lower (3% of a mean formation energy) in 6 of them, by at most 0.8 eV. The larger ones among them had had about 50 to 65 starts on PET-MAD, where later ones have 112."], "first_starts_that_became_something_else_on_PET-MAD": {"2 P*": 40}, "formation_energy_eV": {"reaction": "2 PH3(g) → P2* + 3 H2(g)", "rev-vdW-DF2": -3.6, "r²SCAN+rVV10": -3.79, "optB88-vdW": -3.41, "RPBE": -2.76, "range": "1.03 eV, 30% of their mean size (0.38 eV without RPBE)", "signs": "agree"}, "formation_energy_per_atom_eV": {"rev-vdW-DF2": -1.8, "r²SCAN+rVV10": -1.9, "optB88-vdW": -1.7, "RPBE": -1.38}, "in_rev-vdW-DF2": {"bonded": "P to 3 Ru (×2)", "bonds_to_the_slab_Å": {"P1–Ru(s)": [2.27, 2.47, 2.47], "P2–Ru(s)": [2.28, 2.52, 2.52]}, "own_bonds_Å": {"P1–P2": 2.21}, "bader_charge_e": -0.19, "bader_charges_e": {"P1": -0.11, "P2": -0.09}, "work_function_eV": {"clean": 5.3, "with_it": 5.26}, "d_band_centre_of_the_bonded_atoms_when_clean_eV": -1.46, "largest_move_of_a_slab_atom_Å": 0.12, "wavenumbers_cm-1": "46 132 167 297 307 377", "structure_Å": "P1 0.00 0.00 1.83; P2 -1.92 1.10 1.91; Ru(s) -1.65 -0.65 0.12; Ru(s) -0.27 1.75 0.12; Ru(s) 1.19 -0.69 0.02; Ru(s) -3.01 1.73 0.01"}, "doubts": ["Some of these results are doubtful; see the notes after them."], "notes_on_the_results": {"doubts": ["It has a pose 0.62 eV lower in rev-vdW-DF2 that counts as broken, though its P–P distance is only 3.10 Å, so its energy depends on where a bond is taken to end.", "In DFT 2 of its 3 starts didn't stay whole, and the lowest of those became 2 P*, so this minimum may be a high and short-lived one, whose energy is no guide to how strongly the face binds it."]}, "run_times": ["a search for a fragment's poses with the learned potential PET-MAD (66 atoms): 88 s on 16 vCPUs (AMD EPYC).", "relaxations with a learned potential, and not DFT (66 atoms): 6 s on one shared H100.", "rev-vdW-DF2 relaxation of a slab, 4 runs (64 to 66 atoms): 29 to 130 s each on 16 vCPUs (AMD EPYC, Intel Xeon).", "rev-vdW-DF2 single point on a slab, with a search for lower electronic states, 3 runs (64 to 66 atoms): 16 to 478 s each on 16 vCPUs (AMD EPYC, Intel Xeon).", "r²SCAN+rVV10 single point on a slab, with a search for lower electronic states, 2 runs (64 to 66 atoms): 130 to 132 s each on 16 vCPUs (AMD EPYC).", "optB88-vdW single point on a slab, with a search for lower electronic states, 2 runs (64 to 66 atoms): 32 to 56 s each on 16 vCPUs (AMD EPYC, Intel Xeon).", "RPBE single point on a slab, with a search for lower electronic states, 2 runs (64 to 66 atoms): 24 to 162 s each on 16 vCPUs (AMD EPYC, Intel Xeon).", "rev-vdW-DF2 force constants of an adsorbate by finite differences in the DFT code (66 atoms): 326 s on 16 vCPUs (Intel Xeon)."]}